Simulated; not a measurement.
{"formula": "Mg17CuZn11", "space_group": "Cm", "property": "plasma frequency and Fermi velocity", "method": {"name": "r²SCAN", "program": "The DFT code and BoltzTraP2 26.3.1", "known_error": "In our tests on 28 metals, its plasma frequencies missed the measured ones by 13% in the median and were mostly too high, most of all in the magnets Fe and FeSn, at 1.7 and 2.6 times the measured."}, "notes": ["BoltzTraP2 interpolated the bands from 16422 irreducible k-points. The sums over the Fermi surface are at 300 K, without spin–orbit coupling. The plasma frequency is Drude's, unscreened. All electrons are taken to have one mean free path λ, which isn't calculated. Correlations that make electrons heavier are left out."], "structure": {"cell": {"a": 10.146, "b": 14.353, "c": 8.78, "beta": 125.23}, "sites": [["Mg", "2a", 0, 0, 0], ["Mg", "2a", 0.0015, 0, 0.3462], ["Mg", "2a", 0.3163, 0, 0.0541], ["Mg", "2a", 0.3497, 0, 0.6871], ["Mg", "2a", 0.6098, 0, 0.6276], ["Mg", "4b", 0.0199, 0.3015, 0.6595], ["Mg", "4b", 0.0431, 0.3589, 0.3416], ["Mg", "4b", 0.2003, 0.199, 0.028], ["Mg", "4b", 0.331, 0.3304, 0.346], ["Mg", "4b", 0.3451, 0.3443, 0.7346], ["Mg", "4b", 0.4427, 0.1595, 0.9421], ["Cu", "2a", 0.8199, 0, 0.5212], ["Zn", "2a", 0.6389, 0, 0.171], ["Zn", "4b", 0.0924, 0.0915, 0.7046], ["Zn", "4b", 0.1852, 0.1832, 0.528], ["Zn", "4b", 0.2275, 0.4077, 0.978], ["Zn", "4b", 0.2768, 0.0897, 0.3426], ["Zn", "4b", 0.4967, 0.3179, 0.1573]], "relaxed_in": "r²SCAN", "starting_structure": "a calculated one from the Alexandria database"}, "values": {"plasma_frequency_eV": 4.4, "rms_fermi_velocity_1e5_m_per_s": 6.5, "resistivity_times_mean_free_path_1e-16_ohm_m2": 17.7, "lowest_plasma_frequency_eV": 4.37, "highest_plasma_frequency_eV": 4.46, "resistivity_times_mean_free_path_along_best_axis_1e-16_ohm_m2": 17.4, "resistivity_times_mean_free_path_along_worst_axis_1e-16_ohm_m2": 18.1}, "ground_state": {"method": "r²SCAN", "program": "dft", "energy_above_hull_meV_per_atom": 38, "magnetic_order": "none"}, "notes_on_the_results": {"notes": ["The plasma frequency is 4.46 eV at 16° from the normal to the bc plane, 4.38 along b and 4.37 at 16° from c, with a root mean square of 4.40. On their own k-mesh, these sums have 0.32 states per eV and atom at the Fermi level.", "The resistivity times λ is 17.4 × 10⁻¹⁶ Ω m² at 10° from the normal to the bc plane, 17.8 along b and 18.1 at 10° from c, with a harmonic mean of 17.7."]}, "run_times": {"this_property": ["r²SCAN single point with band energies, 36 runs (29 atoms, 96 k-points): from 56 s (bands at 52 k-points) to 10 min (bands at 1,032 k-points) on 16 vCPUs, summing to 3.0 h.", "BoltzTraP2, band interpolation and Boltzmann transport, 5 runs (29 atoms): from 7 s (16 bands, 52 irreducible k-points) to 42 s (17 bands, 2,373 irreducible k-points) on 4 vCPUs (AMD EPYC), summing to 75 s.", "BoltzTraP2, band interpolation and Boltzmann transport, 2 runs (29 atoms, 17 bands): 2.3 min (7,230 irreducible k-points) and 17 min (16,422 irreducible k-points) on 32 vCPUs.", "Together these used 59 vCPU-hours."]}}